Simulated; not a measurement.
{"formula": "La3As2Se", "space_group": "Immm", "property": "Bader charges", "method": {"name": "r²SCAN+rVV10, with Bader's analysis of the density", "program": "our DFT code", "known_error": "In our tests on over 100 crystals, our DFT code's and VASP's mean charges of an element differed by 0.01 e in the median, and by about 0.3 e at most, in perchlorates, where our DFT code's match a calculation with all the electrons."}, "notes": ["A Bader charge is not an oxidation state: in a salt it's usually smaller, and in an alloy it also counts how the atoms share the space.", "Our own script averages the atoms' charges, and gives any maximum of the density on a bond between two like atoms of a non-metal or metalloid to those atoms.", "Electrons between the atoms, as in an electride, count as an atom's unless the density has a maximum there."], "structure": {"cell": {"a": 4.343, "b": 6.139, "c": 13.034}, "sites": [["La", "2a", 0, 0, 0], ["La", "4i", 0, 0, 0.3288], ["As", "4j", 0.5, 0, 0.1656], ["Se", "2d", 0.5, 0, 0.5]], "relaxed_in": "r²SCAN+rVV10", "starting_structure": "a calculated one from the Alexandria database"}, "values": {"mean_charges_e": {"La": 1.64, "As": -1.75, "Se": -1.41}, "mean_basin_volumes_Å3": {"La": 23.1, "As": 35.4, "Se": 33.7}}, "ground_state": {"method": "r²SCAN+rVV10", "program": "our DFT code", "energy_above_hull_meV_per_atom": 0, "magnetic_order": "none"}, "run_times": {"this_property": ["Our DFT code, r²SCAN+rVV10 single point with Bader charges (6 atoms, 540 k-points): 33 s on 4 vCPUs (AMD EPYC)."]}}